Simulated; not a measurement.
{"material": "Li2Pt", "space_group": "P6/mmm (191)", "method": "Plane-wave PAW DFT in our DFT code, on a perfect, fully ordered crystal, which may really be disordered, or stable only at another pressure or temperature. The main method, r²SCAN, relaxed it at 0 K within its space group, and searched its primitive cell for a lower electronic or magnetic state. Its Fermi surface is in r²SCAN, PBEsol, LAK (the meta-GGA of Lebeda, Aschebrock and Kümmel), HSE06 and r²SCAN with spin–orbit coupling, all from that structure and any moments, with no further search. Spin–orbit coupling is left out unless it's named. The interpolated bands were cut into sheets at a row of energies, for a thermal mean at 295 K, and Chambers's formula was summed over the electrons' semiclassical orbits on them, without magnetic breakdown. Except in any section on phonons, the scattering isn't calculated. Every state is assumed to have either the same mean free path λ or the same relaxation time, whose size then cancels from the weak-field Hall coefficient.", "definitions": "The Hall tensor R is that of E = (R B) × J, and is negative for electrons. Its mean is a third of its trace. The Hall density is 1/|eR|, from that mean, and counts the carriers only for a single round pocket. ρλ is the resistivity times an equal path, and its mean is that of the mean conductivity. The Hall mobility is the size of the mean R over the mean resistivity, so in an anisotropic metal it mixes directions. It's left out where the anisotropy is extreme, or puts it above the mobility for every choice of axes. The ballistic conductance is per area of the named plane. x lies along a, y in the plane of a and b, and z at right angles to both.", "tests": "Our tests, as shares of a Hall tensor's largest component (or of 0.5e-10 m³/C, if that is more), for assumed scattering: in the main method, finer meshes and sheets moved about 4,000 metals' tensors at 0 K by a median 0.3%, about one in 100 by over 10%, and the worst by 56%. Our own sum over the triangles stands in for the orbits where the usual sheets failed, where ρλ differs over tenfold between directions, or where the tensors at 0 and 295 K lie very far apart. In PBEsol, VASP with BoltzTraP2 repeated 131 cells of up to 8 atoms within a median 2.5% for equal paths and 5% for equal times, though a tenth were over about 20% off, and the worst 73%. The finer settings moved the mean transverse magnetoresistance at 100 T nm by a median 0.3% of itself and up to 20%, where it's over 0.001%. HSE06's k-mesh is twice as coarse as the others', and neither it nor the phonons' meshes were tested.", "lab_check": "Our Hall coefficients missed their lab check, which was fixed beforehand for equal paths. In 15 nonmagnetic compounds at room temperature, two of them silicides and none an aluminide, the main method's differed from the measured ones by a median 59%, with one sign wrong, and 5 of 14 elements' signs were wrong too. For equal times the compounds' differed by 57%, with no sign wrong. With the phonons' own scattering they differed by 39%, with no sign wrong, in the 14 that gave a value. Most of the measurements are of films or were read off figures, and three doubtful ones were left out. Other studies of three of our worst misses, which we looked for only afterwards, differ from those used by up to tenfold and lie nearer to ours, so these figures may overstate our errors up to twofold.", "series": ["The Li–Pt system: Hall coefficients"], "doubts": ["Some of these results are doubtful; see the notes after them."], "with_the_phonons'_scattering": {"method": "The linearised Boltzmann equation was solved at 295 K, at each functional's own 0 K lattice and without spin–orbit coupling, with harmonic phonons and their couplings from density-functional perturbation theory. It leaves out thermal expansion, anharmonicity, defects and all other scattering. The mean free path is ρλ over the resistivity, averaged over three axes.", "no_result": {"r²SCAN": "Its harmonic phonons have imaginary modes, of up to 8i meV, beside which the scattering has no converged value.", "PBEsol": "Its harmonic phonons have imaginary modes, of up to 4.4i meV, beside which the scattering has no converged value.", "RPBE": "Its harmonic phonons have imaginary modes, of up to 8.2i meV, beside which the scattering has no converged value."}}, "Hall_coefficient_at_295_K_for_assumed_scattering_1e-10_m3_C": {"r²SCAN": {"equal_mean_free_paths": {"field along a": -1.95, "field along c": -4.49, "mean": -2.79}, "equal_relaxation_times": {"field along a": -1.23, "field along c": 0.51, "mean": -0.652}}, "PBEsol": {"equal_mean_free_paths": {"field along a": -1.9, "field along c": -4.84, "mean": -2.88}, "equal_relaxation_times": {"field along a": -1.22, "field along c": 0.458, "mean": -0.659}}, "LAK": {"equal_mean_free_paths": {"field along a": -2.14, "field along c": -4.2, "mean": -2.82}, "equal_relaxation_times": {"field along a": -1.4, "field along c": 0.896, "mean": -0.631}}, "HSE06": {"equal_mean_free_paths": {"field along a": -1.94, "field along c": -3.8, "mean": -2.56}, "equal_relaxation_times": {"field along a": -1.17, "field along c": 0.425, "mean": -0.637}}, "r²SCAN with spin–orbit coupling": {"equal_mean_free_paths": {"field along a": -2.14, "field along c": -4.13, "mean": -2.8}, "equal_relaxation_times": {"field along a": -1.23, "field along c": 1.52, "mean": -0.313}}}, "its_mean_for_equal_paths": {"sign": "All 5 methods with a value have it negative, though they share that assumption.", "range_across_methods_1e-10_m3_C": 0.32, "as_percent_of_their_mean_size": 12.0}, "from_that_mean": {"r²SCAN": {"sign": "as of electrons", "Hall_density_1e22_per_cm3": 2.23, "Hall_density_per_atom": 0.298, "Hall_mobility_for_each_nm_of_path_cm2_V_s": 2.1}, "PBEsol": {"sign": "as of electrons", "Hall_density_1e22_per_cm3": 2.17, "Hall_density_per_atom": 0.289, "Hall_mobility_for_each_nm_of_path_cm2_V_s": 2.18}, "LAK": {"sign": "as of electrons", "Hall_density_1e22_per_cm3": 2.21, "Hall_density_per_atom": 0.295, "Hall_mobility_for_each_nm_of_path_cm2_V_s": 2.09}, "HSE06": {"sign": "as of electrons", "Hall_density_1e22_per_cm3": 2.44, "Hall_density_per_atom": 0.325, "Hall_mobility_for_each_nm_of_path_cm2_V_s": 1.92}, "r²SCAN with spin–orbit coupling": {"sign": "as of electrons", "Hall_density_1e22_per_cm3": 2.23, "Hall_density_per_atom": 0.297, "Hall_mobility_for_each_nm_of_path_cm2_V_s": 2.02}}, "by_band_in_r²SCAN_for_equal_paths": {"about": "The bands near the Fermi level, upwards in energy, but for those with next to no part. Two that a screw axis sticks together on a face of the zone count as one.", "bands": [{"percent_of_the_conductivity": 45.8, "part_of_the_mean_Hall_coefficient_1e-10_m3_C": -0.001}, {"percent_of_the_conductivity": 49.0, "part_of_the_mean_Hall_coefficient_1e-10_m3_C": -1.38}, {"percent_of_the_conductivity": 5.2, "part_of_the_mean_Hall_coefficient_1e-10_m3_C": -1.41}]}, "magnetoresistance": {"about": "The rise of the resistivity in a field, in % and to no finer than 0.001, for equal paths. It depends only on the field times the path. A mean is over fields and currents along x, y and z. These values have no lab check.", "transverse_mean": {"r²SCAN": {"100 T nm": 0.35, "1000 T nm": 18.0}, "PBEsol": {"100 T nm": 0.36, "1000 T nm": 19.0}, "LAK": {"100 T nm": 0.34, "1000 T nm": 18.0}, "HSE06": {"100 T nm": 0.34, "1000 T nm": 17.0}, "r²SCAN with spin–orbit coupling": {"100 T nm": 0.29, "1000 T nm": 17.0}}, "longitudinal_mean": {"r²SCAN": {"100 T nm": 0.15, "1000 T nm": 7.6}, "PBEsol": {"100 T nm": 0.15, "1000 T nm": 7.7}, "LAK": {"100 T nm": 0.15, "1000 T nm": 7.6}, "HSE06": {"100 T nm": 0.14, "1000 T nm": 7.2}, "r²SCAN with spin–orbit coupling": {"100 T nm": 0.13, "1000 T nm": 7.7}}, "in_r²SCAN_at_100_T_nm": {"field along x": {"current along x": 0.22, "current along y": 0.6, "current along z": 0.049}, "field along y": {"current along x": 0.6, "current along y": 0.22, "current along z": 0.049}, "field along z": {"current along x": 0.41, "current along y": 0.41, "current along z": 0.009}}}, "Fermi_surface": {"r²SCAN": {"rho_lambda_1e-16_ohm_m2": {"along a": 26.2, "along c": 6.7, "mean": 13.3}, "mean_speed_1e5_m_s": 9.66, "ballistic_conductance_1e15_S_m2": {"(0001)": 0.873, "(10-10)": 0.326, "(11-20)": 0.317, "(10-11)": 0.726}}, "PBEsol": {"rho_lambda_1e-16_ohm_m2": {"along a": 25.6, "along c": 6.72, "mean": 13.2}, "mean_speed_1e5_m_s": 9.05, "ballistic_conductance_1e15_S_m2": {"(0001)": 0.873, "(10-10)": 0.33, "(11-20)": 0.322, "(10-11)": 0.727}}, "LAK": {"rho_lambda_1e-16_ohm_m2": {"along a": 28.2, "along c": 6.6, "mean": 13.5}, "mean_speed_1e5_m_s": 9.6, "ballistic_conductance_1e15_S_m2": {"(0001)": 0.877, "(10-10)": 0.31, "(11-20)": 0.302, "(10-11)": 0.727}}, "HSE06": {"rho_lambda_1e-16_ohm_m2": {"along a": 25.6, "along c": 6.79, "mean": 13.3}, "mean_speed_1e5_m_s": 11.0, "ballistic_conductance_1e15_S_m2": {"(0001)": 0.862, "(10-10)": 0.336, "(11-20)": 0.326, "(10-11)": 0.723}}, "r²SCAN with spin–orbit coupling": {"rho_lambda_1e-16_ohm_m2": {"along a": 30.2, "along c": 6.67, "mean": 13.9}, "mean_speed_1e5_m_s": 8.88, "ballistic_conductance_1e15_S_m2": {"(0001)": 0.861, "(10-10)": 0.289, "(11-20)": 0.282, "(10-11)": 0.713}}}, "at_0_K": {"Hall_coefficient_1e-10_m3_C": {"r²SCAN": {"equal_mean_free_paths": {"field along a": -1.95, "field along c": -4.48, "mean": -2.79}, "equal_relaxation_times": {"field along a": -1.23, "field along c": 0.513, "mean": -0.651}}}, "largest_change_of_a_component_with_finer_meshes_and_sheets_in_r²SCAN": {"equal_mean_free_paths": {"1e-10_m3_C": 0.005, "percent_of_the_largest_component": 0.1}, "equal_relaxation_times": {"1e-10_m3_C": 0.006, "percent_of_the_largest_component": 0.5}}}, "copper_calculated_likewise": {"Hall_coefficient_at_295_K_1e-10_m3_C": {"with_the_phonons'_scattering": {"r²SCAN": -0.399, "PBEsol": -0.389, "RPBE": -0.477}, "equal_mean_free_paths": {"r²SCAN": -0.357, "PBEsol": -0.358, "LAK": -0.35, "HSE06": -0.375}, "equal_relaxation_times": {"r²SCAN": -0.452, "PBEsol": -0.453, "LAK": -0.444, "HSE06": -0.472}}, "transverse_magnetoresistance_at_100_T_nm_percent": {"r²SCAN": 0.027, "PBEsol": 0.027, "LAK": 0.027, "HSE06": 0.028}}, "structure_in_r²SCAN": {"conventional_cell": {"lengths_A": [4.169, 4.169, 2.6576], "angles_deg": [90.0, 90.0, 120.0]}, "primitive_vectors_A": [[4.169, 0.0, 0.0], [-2.0845, 3.6104, 0.0], [0.0, 0.0, 2.6576]], "fractional_sites": [["Li", 0.3333, 0.6667, 0.0], ["Li", 0.6667, 0.3333, 0.0], ["Pt", 0.0, 0.0, 0.5]]}, "notes_on_the_results": {"doubts": ["Its lattice has imaginary harmonic phonons at 295 K in r²SCAN, PBEsol and RPBE, of up to 8.2i meV. Whether the real crystal keeps this structure wasn't calculated. In r²SCAN and RPBE the program warned that its phonons hadn't converged with their meshes.", "For a field along at least one axis, the Hall coefficient's sign depends on the scattering.", "In r²SCAN its ρλ differs 3.9-fold between directions, so a polycrystal's Hall coefficient can lie far from this mean."]}, "run_times": ["r²SCAN relaxation of the crystal, with a search for lower electronic states, in our DFT code (3 atoms): 33 s on 32 vCPUs (Intel Xeon).", "r²SCAN Fermi sheets at 295 K, with their orbits in a magnetic field, in our DFT code (3 atoms): 207 s on 16 vCPUs (Intel Xeon).", "r²SCAN Fermi sheets at 0 K, with their orbits in a magnetic field, in our DFT code, 2 runs (3 atoms): 12 to 29 s each on 16 vCPUs (Intel Xeon).", "PBEsol Fermi sheets at 295 K, with their orbits in a magnetic field, in our DFT code (3 atoms): 121 s on 16 vCPUs (AMD EPYC 9755).", "LAK Fermi sheets at 295 K, with their orbits in a magnetic field, in our DFT code (3 atoms): 62 s on 16 vCPUs (Intel Xeon).", "HSE06 Fermi sheets at 295 K, with their orbits in a magnetic field, in our DFT code (3 atoms): 43 s on 16 vCPUs (AMD EPYC).", "r²SCAN with spin–orbit coupling Fermi sheets at 295 K, with their orbits in a magnetic field, in our DFT code (3 atoms): 52 s on 16 vCPUs (Intel Xeon).", "r²SCAN phonons and their Hall coefficient, in our DFT code (3 atoms): 6,674 s on 32 vCPUs (Intel Xeon).", "PBEsol relaxation of the crystal, with a search for lower electronic states, in our DFT code (3 atoms): 28 s on 32 vCPUs (AMD EPYC).", "PBEsol phonons and their Hall coefficient, in our DFT code (3 atoms): 1,262 s on 32 vCPUs (Intel Xeon).", "RPBE relaxation of the crystal, with a search for lower electronic states, in our DFT code (3 atoms): 25 s on 32 vCPUs (Intel Xeon).", "RPBE phonons and their Hall coefficient, in our DFT code (3 atoms): 1,639 s on 32 vCPUs (AMD EPYC)."]}